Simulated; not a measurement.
{"formula": "Ta2NbMoS8", "space_group": "Pmm2", "property": "band gap", "method": {"name": "HSE06, without phonons or spin–orbit coupling", "program": "dft", "known_error": "In our tests HSE06 left no gap in two magnets that are measured to have one of about 1 eV or more."}, "notes": ["The calculation keeps the crystal's symmetry, so it could miss a gap that needs orbitals or charges to order, or atoms to pair.", "Spin–orbit coupling, which is left out, can open a gap in a partly filled 4d or 5d shell.", "An atomic sphere holds only a third to three quarters of a 4d or 5d ion's spin.", "The remaining notes are on the crystal's structure and ground state.", "r²SCAN+rVV10 can give a metal moments that are too large, or that the real one lacks, and can choose the wrong order."], "values": {"band_gap_eV": 0.0, "sizes_of_the_largest_moments_within_atomic_spheres_μB": {"Nb": 0.53, "Ta": 0.12}}, "structure": {"cell": {"a": 3.296, "b": 12.331, "c": 5.713}, "sites": [["Ta", "1a", 0, 0, 0], ["Ta", "1b", 0, 0.5, 0.3325], ["Nb", "1c", 0.5, 0, 0.4964], ["Mo", "1d", 0.5, 0.5, 0.8268], ["S", "2g", 0, 0.128, 0.3282], ["S", "2g", 0, 0.3769, 0.9917], ["S", "2h", 0.5, 0.1266, 0.8318], ["S", "2h", 0.5, 0.3748, 0.4986]], "relaxed_in": "r²SCAN+rVV10", "starting_structure": "a calculated one, made by putting other elements into a structure from the Materials Project or the Crystallography Open Database and relaxing it with the learned potential PET-OMat"}, "ground_state": {"method": "r²SCAN+rVV10", "program": "dft", "energy_above_hull_meV_per_atom": 9, "band_gap_eV": 0.0, "band_gap_with_spin_orbit_eV": 0.0, "magnetic_order": "antiferromagnetic"}, "run_times": {"this_property": ["HSE06 single point with band energies (24 atoms, 32 k-points, bands at 4 k-points, spin-polarised): 75 s on 32 vCPUs (AMD EPYC).", "PBEsol+U single point (24 atoms, 6 k-points, spin-polarised): 14 s on 4 vCPUs (AMD EPYC).", "HSE06 single point (24 atoms, 32 k-points, spin-polarised): 49 s on 32 vCPUs (AMD EPYC).", "Together these used 67 vCPU-minutes."]}}